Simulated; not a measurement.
{"title": "Br₂ breaking the last Si–Ge back bond of (*Ge)SiBr₃, on Ge(111), with one H on each top Ge atom", "sort": "cleavage of the last back bond", "process": "chemical etching, by neutral molecules or atoms in a vacuum, with no ions, light or solvent", "equation": "(*Ge)SiBr₃ + Br₂(g) → *GeBr + SiBr₄(g)", "notation": "A star marks an atom that is bound to the rest of the solid, a dot a dangling bond, and (g) one molecule or atom in the gas.", "surface": "Ge(111), with one H on each top Ge atom. In place of one H, a further Si atom with Br, Br and Br was bound to the surface.", "molecules": ["Br₂, bromine"], "series": [{"series": "A molecule breaks one of a surface atom's bonds (the proton's relay: none; the surface: Ge(111), with one H on each top Ge atom; the site: 1; the bond: to *Ge (a back bond); the atom's end groups: Br₃; the atom's bonds to the solid: 1; the added atom: Si)", "what_changes": "the etchant", "here": "Br₂"}, {"series": "A molecule breaks one of a surface atom's bonds (the etchant: X₂; the proton's relay: none; the surface: Ge(111), with one H on each top Ge atom; the site: 1; the bond: to *Ge (a back bond); the atom's end groups: X₃; the atom's bonds to the solid: 1; the added atom: Si)", "what_changes": "the halogen X", "here": "Br"}], "method": {"slab": "The slab was cut from the bulk crystal, with 3 bilayers and an H-capped back. The lowest bilayer and its H are held. For this record DFT relaxed all but the 27 held atoms of the slab's 75 (Ge₅₄SiH₁₇Br₃), in a periodic cell of 12.00 by 12.00 Å at 120° (1.25 nm²) that is 25 Å high. The cell's sides and the held atoms' places were set beforehand, with our DFT code, another plane-wave PAW code.", "dft": "Plane-wave PAW DFT in VASP 6.6.1, with a cutoff of 500 eV, a 2×2 mesh of k-points shifted from Γ by 0.5 and 0.5 of a step, Gaussian smearing of 0.01 eV and a dipole correction. Each gas is one molecule in a box, at the same cutoff. The PAW datasets are VASP's Br_GW, Ge_GW, Ge_d, H_GW and Si, whose projectors are applied in real space on slabs. Of an element's two, the one with the d shell as valence is for its atoms in the bonds that the search named, those that leave, those bound to N, O or F before the step, and a gas's. Structures were converged on r²SCAN+rVV10's own forces, to 0.03 eV/Å unless a doubt says otherwise, by our optimiser, in which a learned potential only chooses the next point. Each energy is then a single point from a fresh start, with its total moment held at a whole number. Where a closed shell on a slab had orbitals that polarise easily, or a narrow gap, a start with opposed moments was tried too, and a triplet if that won, if the gap was narrow or, in r²SCAN+rVV10, if one atom had filled and empty levels close together. A molecule with a small gap was tried at other total moments. Other methods began from r²SCAN+rVV10's moments, and on a slab kept an open shell's total. The lowest state is given, and that search can miss a lower one. The values in HSE06-D3(BJ), rev-vdW-DF2 and RPBE are such single points on r²SCAN+rVV10's structures, and not those methods' own minima or saddles. RPBE has no dispersion term, so can put a state that dispersion binds, as it does a large adsorbed molecule, far too high. Short launches in RPBE start each run, seed its spins, and print the charges of r²SCAN+rVV10's orbitals, which they then hold still. Their energies and forces, of which VASP can warn, aren't used. HSE06's exact exchange is on VASP's coarser grid (PRECFOCK = Fast), which by an estimate puts about 1% of such cases off by 0.02 to 0.05 eV, or over 10% of a small value.", "search": "Paths were searched with the potential PET-MAD (PET-MAD-S 1.6, learned from r²SCAN without spin), with D3(BJ) added. From 1 choice of reacting atoms it relaxed 80 poses with the bonds half made, tried to climb from 3 of them to saddles, and drove the bonds from 26 other starts, and found 0 paths. A path, or another reaction altogether, may exist. Beside those counts, a second search from 23 new starts, with another learned potential, offered DFT no further path. Paths that begin after some other reaction were refused. The lowest product was also sought by a second search, from new starts. A further try sought open lines along which to lead the etchant to the bond, but none looked promising in PET-MAD, so DFT followed none.", "zero_point_terms": "They are harmonic, from the vibrations of 10 atoms at and around the reacting bonds, with all the others held. DFT's are from central differences of 0.03 Å, which soften the turning of an X–H, so that a free H₂'s or HF's reads up to about 200i cm⁻¹. "}, "known_errors": ["Where 17 saddles from the same search were set against experiments, mostly for small molecules on silicon and metals, r²SCAN+rVV10's energy from the gas was off by 0.38 eV on average (70% of their mean size), and too low in 16. Against seven measured activation energies of eliminations from silanes, halodisilanes and germanes in the gas, r²SCAN+rVV10 with zero-point terms was off by 0.18 eV on average (8%), and missed our mark on the changes between like reactions (0.28 eV off, or about 100% of their mean size). On those molecules ωB97M-V (7%) and CCSD(T) (5%) met our marks. The highest step of one atom's removal didn't predict the measured activation energies of eight whole etches of Si and SiO₂, and missed our mark. Three of those, all by halogens or their atoms, had a stage for which no path to a stable product was found, and the other five were off by 0.8 eV on average (about 80%). These checks, and any counts of repeated searches, are from calculations in our DFT code, another code. The quickest 26 of 28 steps that were searched afresh in both codes had the same sort of outcome, though in one a search found only a part of the path. Their r²SCAN+rVV10 barriers and other energies differed by a mean 0.018 eV (under 2%), and by at most 0.05 eV but for two reaction energies (0.13 and 0.28 eV), whose searches probably found different products. The other 2 weren't compared.", "In a random 44 steps with a whole barrier, a harder search from another seed moved that by a mean 0.04 eV (3%), and lowered no highest saddle by over 0.05 eV, but in two it found only a barrier 0.3 or 0.5 eV (5 or 48%) higher. Of eight with a partial or stray path, it lowered one by 1.05 eV (75% of those barriers' mean). Of 11 with no barrier, it gave a saddle in one. ", "Energies are electronic ones, extrapolated to no smearing, with no zero-point, thermal or entropy terms and no spin–orbit coupling. They hold for this slab and coverage, and the slab's size wasn't varied for this case."], "doubts": ["In this step both of the molecule's halves form new bonds. A step in which one atom is taken and the rest escapes as a radical wasn't searched, and may be easier."], "reacting_bonds": {"mechanism_searched": "The reacting Si atom gains Br, and the Ge atom from which it parts gains Br.", "where_the_product's_search_began": "directly", "bonds_to_form": ["Si72–Br76", "Ge46–Br77"], "bonds_to_break": ["Br76–Br77", "Si72–Ge46"]}, "outcome": "No path for this step was found, so the barrier is unknown. The search ended thus: “The search with the potential found no path.” The product is the lowest that a separate search with the potential found, relaxed by DFT.", "values": [{"quantity": "barrier", "definition": "No path was found.", "eV": null}, {"quantity": "reaction energy", "definition": "The energy of the products apart less that of the reactants apart. It's negative where the step releases energy.", "eV": {"r²SCAN+rVV10": -2.2, "HSE06-D3(BJ)": -1.88, "rev-vdW-DF2": -1.91, "RPBE": -2.45}, "agreement": "The slab's 3 methods with dispersion agree on the sign, and span 0.32 eV, or 15% of r²SCAN+rVV10's value. RPBE, without dispersion, has the same sign as r²SCAN+rVV10.", "zero_point_term_to_add_eV": {"r²SCAN+rVV10": 0.02}}], "states": {"about": "All of these are r²SCAN+rVV10's, unless a key names another method. An atom's number is its place in the cell, and a bonded neighbour is any atom within about 1.3 times the sum of the covalent radii, which at a saddle can be a mere contact. A slab's gap and edges are those of the whole thin slab at its k-points, surface states and underside included, so they aren't the material's own. Those points omit Γ, so they can overstate even the slab's gap, and serve only to compare states. Where a molecule has no bound empty level, its LUMO is a state of its box. The dipole is the whole cell's, and is positive where its positive end is on top. Bader's charges are left out where their basins were doubtful, and on a slab with covalent bonds between like atoms, where their signs can mislead. Hirshfeld's are on another scale, and are usually several times smaller. ", "in_order": [{"state": "the surface before the step", "is": "a minimum", "lengths_Å": {"Si72–Ge46": 2.39}, "bonded_neighbours_Å": {"Ge46": "Si72 2.39, Ge39 2.45, Ge40 2.45, Ge37 2.45", "Si72": "Br75 2.22, Br73 2.22, Br74 2.22, Ge46 2.39"}, "hirshfeld_charges_e": {"Ge46": -0.01, "Si72": 0.21}, "gap_eV": {"r²SCAN+rVV10": 1.49, "HSE06-D3(BJ)": 1.82}, "band_edges_from_the_vacuum_eV": {"r²SCAN+rVV10": {"highest_filled": -4.96, "lowest_empty": -3.47}, "HSE06-D3(BJ)": {"highest_filled": -5.17, "lowest_empty": -3.35}}, "dipole_e_Å": -0.18}, {"state": "the arriving gas", "is": "a molecule of Br₂", "lengths_Å": {"Br76–Br77": 2.29}, "bonded_neighbours_Å": {"Br76": "Br77 2.29", "Br77": "Br76 2.29"}, "hirshfeld_charges_e": {"Br76": 0.0, "Br77": 0.0}, "homo_lumo_gap_eV": {"r²SCAN+rVV10": 2.64, "HSE06-D3(BJ)": 3.7}}, {"state": "the surface after the step", "is": "a minimum", "lengths_Å": {"Ge46–Br77": 2.35}, "bonded_neighbours_Å": {"Ge46": "Br77 2.35, Ge39 2.44, Ge40 2.44, Ge37 2.44", "Br77": "Ge46 2.35"}, "hirshfeld_charges_e": {"Ge46": 0.08, "Br77": -0.13}, "gap_eV": {"r²SCAN+rVV10": 1.49, "HSE06-D3(BJ)": 1.82}, "band_edges_from_the_vacuum_eV": {"r²SCAN+rVV10": {"highest_filled": -4.98, "lowest_empty": -3.49}, "HSE06-D3(BJ)": {"highest_filled": -5.16, "lowest_empty": -3.34}}, "dipole_e_Å": -0.2}, {"state": "the leaving gas", "is": "a molecule of SiBr₄", "lengths_Å": {"Si72–Br76": 2.19}, "bonded_neighbours_Å": {"Si72": "Br73 2.19, Br76 2.19, Br74 2.19, Br75 2.19", "Br76": "Si72 2.19"}, "hirshfeld_charges_e": {"Si72": 0.27, "Br76": -0.07}, "homo_lumo_gap_eV": {"r²SCAN+rVV10": 5.37, "HSE06-D3(BJ)": 6.1}}]}, "structures": {"about": "Positions in Å of the reacting groups and the atoms that hold them, with the vacuum along +z. The minima and saddles are r²SCAN+rVV10's. The slab is periodic in its plane, so two bonded atoms may be printed a cell apart.", "the surface before the step": "Ge37 1.99 8.09 14.09; Ge39 4.00 4.60 14.10; Ge40 6.02 8.09 14.09; Ge46 4.01 6.93 14.87; Si72 4.01 6.93 17.26; Br73 5.80 5.90 18.08; Br74 4.01 8.99 18.09; Br75 2.23 5.89 18.09", "the surface after the step": "Ge37 1.98 8.10 14.05; Ge39 4.00 4.59 14.05; Ge40 6.02 8.09 14.06; Ge46 4.00 6.93 14.76; Br77 4.01 6.91 17.12"}, "run_times": ["relaxations with the learned potential PET-MAD and D3(BJ) (75 atoms): 55 s on 8 vCPUs (AMD EPYC).", "search for the step's paths with the learned potential PET-MAD and D3(BJ), 2 runs (77 atoms): 2,128 to 2,855 s each on 16 vCPUs (AMD EPYC, Intel Xeon).", "starts for a second search with the learned potential PET-MAD and D3(BJ), 2 runs (77 atoms): 208 to 330 s each on 8 vCPUs (AMD EPYC).", "searches for saddles and their ends with a learned potential, and not DFT, 2 runs (77 atoms): 99 to 140 s each on one shared H100.", "search for the lowest product with the learned potential PET-MAD and D3(BJ) (77 atoms): 96 s on 16 vCPUs (Intel Xeon).", "first guesses at the step's saddles with the learned potential PET-MAD and D3(BJ) (77 atoms): 232 s on 16 vCPUs (AMD EPYC).", "relaxations with a learned potential, and not DFT (72 atoms): 22 s on one shared H100.", "checks of the proposed structures with the learned potential PET-MAD and D3(BJ) (77 atoms): 25 s on 8 vCPUs (Intel Xeon).", "single points on a second search's paths with the learned potential PET-MAD and D3(BJ) (77 atoms): 19 s on 4 vCPUs (Intel Xeon).", "single points of a molecule or a capped cluster in HSE06-D3(BJ), ωB97M-V, r²SCAN+rVV10, in a triple-zeta basis, in PySCF, 4 runs (26 to 28 atoms): 292 to 468 s each on 16 vCPUs (AMD EPYC, Intel Xeon).", "single points of a molecule or a capped cluster in HSE06-D3(BJ), ωB97M-V, r²SCAN+rVV10, in a triple-zeta basis, in PySCF (2 atoms): 13 s on 8 vCPUs (Intel Xeon).", "search for open lines to the bond with the learned potential PET-MAD and D3(BJ) (77 atoms): 249 s on 16 vCPUs (Intel Xeon)."]}